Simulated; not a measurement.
{"step": "Mo(CH2CHCH2)Cp(CO)2* → MoCp(CO)2* + CH2CHCH2*", "abbreviations": {"Cp": "cyclopentadienyl, C5H5"}, "face": "Mo(110)", "about": "Part of a network of reactions for the thermal atomic layer deposition of Mo on itself. The slab was cut from the crystal at rev-vdW-DF2's lattice (a = 3.149 Å), and is 6.7 Å thick, with its lowest 50% of atoms held. In rev-vdW-DF2's tests of this slab with Cl, CO and an adatom, a finer k-mesh than the energies' moved an energy of adsorption by up to 0.03 eV (1.5%), a wider cell (where the site was the same) by 0.02 eV (0.8%), and more held layers by 0.02 eV (0.9%), where the percentages are of those energies' mean size. ", "method": "Plane-wave PAW DFT in our DFT code. rev-vdW-DF2 made the structures and vibrations, from starts that learned potentials proposed, and r²SCAN+rVV10, optB88-vdW and RPBE are single points on those structures. optB88-vdW is close kin to rev-vdW-DF2, so their agreement shows little, and RPBE has no dispersion, so it binds large fragments too weakly. A star marks what is adsorbed. Each fragment is alone in its cell on a clean face, where a film that grows is crowded and rough. Energies are electronic, with no zero-point energy unless they say so. The slab is Mo100, with its lowest 50 atoms held, in a cell of 1.75 nm² by 25 Å, with a dipole correction. Its k-mesh is 2×2 shifted for structures and 3×3 for energies, which are extrapolated from a Gaussian smearing of 0.2 eV. Each energy had a search for lower electronic states. rev-vdW-DF2's also tested for a magnet, and the other methods have spin only where it found one. Wavenumbers are with the slab held still, so by the reduced mass the stretch of a bond to one of its atoms is too low, by up to about half where that atom is much the lighter. Reactants and products are each at their lowest found, and apart, from runs that aren't among those timed here. For a metal complex that any cycle doses, a whole silane, H2, O2, O3 and N2O, that is only among the forms in which it lands from the gas. Free molecules and solids were relaxed in rev-vdW-DF2 too, in cells and meshes of their own, and each method has one cutoff for them and the slab. Atoms count as bonded within 1.22 times the sum of their covalent radii plus 0.1 Å, and hollows of different stacking aren't told apart.", "search": "The learned potential PET-MAD began 32 scans, and refined the lowest, which it also tried at 24 other places. Another learned potential climbed from 32 copies of the lowest tops. DFT tried 2 of the lowest paths, and a lower one may exist. Moves between sites and conformers are taken to be faster than the step. One calculator jumped between all these structures, which is the likely cause of any warning on its trajectory's energy.", "known_errors": ["Against 15 barriers of small molecules on Ru, Rh, Ir and NiAl, derived from measurements (three are those of functionals that match molecular beams, one of them RPBE), the mean absolute error was 0.41 eV (46% of the mean size) in rev-vdW-DF2, 0.50 (55%) in r²SCAN+rVV10, 0.35 (39%) in optB88-vdW and 0.16 (18%) in RPBE. On average rev-vdW-DF2 put the 7 from the gas 0.56 eV (77%) too low, the 5 splittings on the surface 0.29 eV (31%) too low and the 3 recombinations 0.28 eV (22%) too high. In rev-vdW-DF2, 29 differences between them of over 0.2 eV (0.87 on average) were 58% off, and 86% had the right sign. So rev-vdW-DF2 missed our pass mark (0.2 eV and 25%, with differences under 50% off and 85% right in sign). RPBE met it. Trends between faces are barely tested. No measured case had a halogen, a precursor or a large ligand, or was on Mo or a silicide.", "In all 26 whole reactions that were checked against tabulated enthalpies (of metal halides, carbonyls and RuO₄), all four methods put the way from the gaseous precursor to the film too far uphill, by a mean 1.6 to 1.9 eV a molecule (47% to 57% of the mean size). Their spread doesn't show this error, and how it's shared among the steps is unknown.", "A random 162 steps were searched again on PET-MAD alone, about three times as hard and from another seed. In rev-vdW-DF2 its top was over 0.1 eV lower (about 14% of a typical barrier) in 24, and that much higher in 11. Only 10 of the lower ones were converged saddles that lead to the products, and those were at most 0.5 eV lower.", "As a test of the program alone, VASP made r²SCAN+rVV10 single points on the same structures for 1099 steps of smaller fragments without spin. Its barriers differed from our DFT code's by a mean 0.004 eV (0.6% of their mean size), and by at most 0.03."], "outcome": "On the lowest proposed path DFT couldn't converge this step's saddle, so the barrier is only an estimate, which may be too high or too low. The top is no stationary point: DFT relaxed it with its reacting coordinates held where PET-MAD's path was highest, and with springs on any other bond within the adsorbate that was about to part. ", "reaction_energy_eV": {"rev-vdW-DF2": -1.34, "r²SCAN+rVV10": -1.46, "optB88-vdW": -1.33, "RPBE": -1.49, "range": "0.16 eV, 11% of their mean size (0.13 eV without RPBE)", "signs": "agree"}, "in_rev-vdW-DF2": {"apart": {"Mo(CH2CHCH2)Cp(CO)2*": "Mo to 4 Mo; C to 3 Mo (×3); H to 1 Mo; C to 1 Mo; C to 2 Mo; O to 1 Mo; O to 2 Mo", "MoCp(CO)2*": "Mo to 4 Mo; C to 3 Mo (×2); O to 2 Mo (×2)", "CH2CHCH2*": "C to 2 Mo; H to 1 Mo (×2); C to 1 Mo; C to 3 Mo"}, "at_the_top": {"bonds_to_the_slab_Å": {"Mo1–Mo(s)": [2.59, 2.93, 3.15, 3.18], "C2–Mo(s)": [2.3, 2.33], "H3–Mo(s)": [2.09], "C5–Mo(s)": [2.35], "C7–Mo(s)": [2.33, 2.4], "H8–Mo(s)": [2.09], "C20–Mo(s)": [2.14, 2.23, 2.35], "O21–Mo(s)": [2.12, 2.49], "C22–Mo(s)": [2.12, 2.26, 2.35], "O23–Mo(s)": [2.12, 2.4]}, "own_bonds_Å": {"C2–H3": 1.15, "C2–C5": 1.47, "C5–C7": 1.44, "C7–H8": 1.15, "Mo1–C10": 2.39, "Mo1–C12": 2.36, "C10–C12": 1.43, "Mo1–C14": 2.35, "C12–C14": 1.42, "Mo1–C16": 2.38, "C14–C16": 1.43, "Mo1–C18": 2.43, "C10–C18": 1.43, "C16–C18": 1.42, "Mo1–C20": 2.05, "C20–O21": 1.36, "Mo1–C22": 2.06, "C22–O23": 1.37}, "bader_charge_e": -2.65, "bader_charges_e": {"Mo1": 1.09, "C2": -0.4, "C5": -0.17, "C7": -0.34, "C10": -0.14, "C12": -0.1, "C14": -0.11, "C16": -0.12, "C18": -0.12, "C20": -0.25, "O21": -1.07, "C22": -0.27, "O23": -1.07}, "work_function_eV": {"clean": 4.84, "with_it": 4.12}, "d_band_centre_of_the_bonded_atoms_when_clean_eV": -0.2, "largest_move_of_a_slab_atom_Å": 0.21}}, "notes": ["Whatever has over nine atoms other than H is in a wider cell than the rest. Each energy is taken against its own cell's clean slab."], "doubts": ["Some of these results are doubtful; see the notes after them."], "notes_on_the_results": {"doubts": ["On PET-MAD the molecule broke as it landed in 19 of 112 tries, so it probably also has a faster way to split than this one."]}, "run_times": ["a search for a fragment's poses with the learned potential PET-MAD (123 atoms): 1,533 s on 16 vCPUs (AMD EPYC).", "a search for a step's saddles with the learned potential PET-MAD (123 atoms): 2,060 s on 16 vCPUs (AMD EPYC).", "rev-vdW-DF2 search for a saddle and its ends in our DFT code, with the learned potential PET-MAD choosing the steps (123 atoms): 8,081 s on 16 vCPUs (AMD EPYC).", "rev-vdW-DF2 relaxation of a slab in our DFT code (100 atoms): 112 s on 16 vCPUs (AMD EPYC).", "rev-vdW-DF2 single point on a slab in our DFT code, with a search for lower electronic states, 3 runs (100 to 123 atoms): 64 to 879 s each on 16 vCPUs (AMD EPYC).", "r²SCAN+rVV10 single point on a slab in our DFT code, with a search for lower electronic states, 2 runs (100 to 123 atoms): 253 to 384 s each on 16 vCPUs (AMD EPYC, Intel Xeon).", "optB88-vdW single point on a slab in our DFT code, with a search for lower electronic states, 2 runs (100 to 123 atoms): 78 to 153 s each on 16 vCPUs (AMD EPYC, Intel Xeon).", "RPBE single point on a slab in our DFT code, with a search for lower electronic states, 2 runs (100 to 123 atoms): 63 to 177 s each on 16 vCPUs (AMD EPYC).", "searches for saddles and their ends with a learned potential, and not DFT (123 atoms): 42 s on one shared H100.", "rev-vdW-DF2 force constants of an adsorbate by finite differences in our DFT code, 4 runs (123 atoms): 1,562 to 2,186 s each on 16 vCPUs (AMD EPYC)."]}